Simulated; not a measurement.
{"formula": "Ga2O3", "space_group": "C2/m", "property": "Seebeck coefficient against doping and temperature", "of": {"carriers": "holes"}, "method": {"name": "Boltzmann equation at a constant relaxation time, on r²SCAN's bands with spin–orbit coupling", "program": "The DFT code and BoltzTraP2 26.3.1", "known_error": "In our only tests with gaps over 1 eV in r²SCAN, on three oxides and TiCoSb, whose gaps reach 2.2 eV, it fell short of all 14 measured coefficients, typically by a third."}, "notes": ["BoltzTraP2 interpolated the bands from 368 k-points that symmetry leaves distinct, and misses further points near the edges by about 1 meV.", "Each mass is that of one parabolic band with as many holes and the same conductivity or Seebeck coefficient.", "The values without an axis are for grains of all orientations side by side. In so low a symmetry the axes are the conductivity's principal ones, which are found anew at each doping and temperature.", "While one sign of carrier conducts, the coefficient depends on how the relaxation time changes with energy, and not on its length. The second set of values has scattering in proportion to the density of states, which in doped crystals missed measurements by more, nearly always falling short, and sometimes had the wrong sign.", "Doping only moves the Fermi level in the static crystal's bands, which is crude at 10²¹ per cm³. Phonon drag and polarons are left out, and whether the crystal can be so doped or so heated isn't calculated.", "The remaining notes are on the crystal's structure and ground state.", "The gap in r²SCAN is typically 20 to 30% too narrow, by our tests."], "caution": "Some of these results are doubtful; see the notes after them.", "structure": {"cell": {"a": 12.257, "b": 3.039, "c": 5.808, "beta": 103.8}, "sites": [["Ga", "4i", 0.0905, 0, 0.2948], ["Ga", "4i", 0.3413, 0, 0.1855], ["O", "4i", 0.1642, 0, 0.6091], ["O", "4i", 0.1733, 0, 0.0635], ["O", "4i", 0.4963, 0, 0.7562]], "relaxed_in": "r²SCAN", "starting_structure": "a measured one from the Crystallography Open Database"}, "values": {"net_doping_per_cm3": [1e+18, 1e+19, 1e+20, 1e+21], "seebeck_coefficient_microvolt_per_K": {"300 K": [766, 568, 370, 180], "600 K": [829, 631, 433, 235], "900 K": [857, 658, 460, 261]}, "seebeck_coefficient_with_scattering_by_density_of_states_microvolt_per_K": {"300 K": [701, 503, 308, 133], "600 K": [811, 613, 416, 227], "900 K": [856, 658, 460, 264]}, "seebeck_coefficient_by_axis_microvolt_per_K": {"best conducting": {"300 K": [782, 584, 385, 189], "600 K": [836, 637, 439, 240], "900 K": [859, 661, 462, 262]}, "second": {"300 K": [749, 551, 354, 168], "600 K": [817, 619, 421, 224], "900 K": [845, 647, 448, 249]}, "third": {"300 K": [752, 554, 357, 176], "600 K": [830, 632, 434, 238], "900 K": [867, 669, 471, 273]}}, "conductivity_over_relaxation_time_1e18_per_ohm_m_s": {"300 K": [0.008, 0.08, 0.8, 7.8], "600 K": [0.0066, 0.066, 0.66, 6.4], "900 K": [0.0057, 0.057, 0.56, 5.5]}, "conductivity_over_relaxation_time_by_axis_1e18_per_ohm_m_s": {"best conducting": {"300 K": [0.012, 0.12, 1.2, 12], "600 K": [0.011, 0.11, 1.1, 10], "900 K": [0.0092, 0.092, 0.92, 9.0]}, "second": {"300 K": [0.0078, 0.078, 0.78, 7.1], "600 K": [0.0058, 0.058, 0.58, 5.4], "900 K": [0.0047, 0.047, 0.47, 4.5]}, "third": {"300 K": [0.0044, 0.044, 0.44, 4.0], "600 K": [0.0035, 0.035, 0.35, 3.3], "900 K": [0.0031, 0.031, 0.31, 3.0]}}, "fermi_level_below_the_valence_band_top_eV": {"300 K": [-0.16, -0.1, -0.04, 0.03], "600 K": [-0.38, -0.27, -0.15, -0.02], "900 K": [-0.62, -0.44, -0.26, -0.08]}, "conductivity_mass_in_electron_masses": {"300 K": [3.5, 3.5, 3.5, 3.6], "600 K": [4.3, 4.3, 4.3, 4.4], "900 K": [5.0, 5.0, 5.0, 5.1]}, "seebeck_mass_in_electron_masses": {"300 K": [8.2, 8.2, 8.2, 8.1], "600 K": [6.7, 6.7, 6.7, 6.5], "900 K": [5.5, 5.5, 5.5, 5.3]}, "highest_power_factor_over_relaxation_time_1e10_W_per_m_K2_s": {"300 K": 25, "600 K": 35, "900 K": 37}, "doping_at_that_power_factor_per_cm3": {"300 K": 1e+21, "600 K": 1e+21, "900 K": 1e+21}, "seebeck_coefficient_at_that_power_factor_microvolt_per_K": {"300 K": 180, "600 K": 235, "900 K": 261}, "gap_of_these_bands_eV": 3.02}, "ground_state": {"method": "r²SCAN", "program": "dft", "energy_above_hull_meV_per_atom": 0, "magnetic_order": "none"}, "notes_on_the_results": {"notes": ["The bands have a gap of 3.02 eV, against a gap of 3.02 eV without spin–orbit coupling.", "Within 0.3 eV of their top, the valence bands have maxima at a point near k = (1, 0.1, −0.5) (2 valleys), at Γ (one valley, 0.03 eV lower) and at Γ (one valley, 0.28 eV lower). Here k is in the reciprocal axes of the conventional cell. Valleys with a barrier of under 15 meV between them count as one.", "The highest power factor is sought among the dopings of 10¹⁷ to 10²¹ per cm³ that give the coefficient the carriers' own sign, and leave the Fermi level within 0.5 eV of the gap. At 300, 600 and 900 K it is still rising at one of those limits."]}, "run_times": {"this_property": ["r²SCAN+SOC single point with band energies, 3 runs (10 atoms, 96 k-points): from 39 s (bands at 54 k-points) to 69 s (bands at 238 k-points) on 16 vCPUs, summing to 2.8 min.", "BoltzTraP2, band interpolation and Boltzmann transport (10 atoms, 8 bands, 368 irreducible k-points): 9 s on 4 vCPUs (Intel Xeon).", "BoltzTraP2, band interpolation and search for valleys (10 atoms, 8 bands, 368 irreducible k-points): 5 s on 4 vCPUs (Intel Xeon).", "Together these used 46 vCPU-minutes."]}}